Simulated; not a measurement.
{"formula": "SrLaSn2", "space_group": "Pmc2_1", "property": "Mössbauer parameters", "of": {"nucleus": "119Sn"}, "method": {"name": "r²SCAN", "program": "dft", "known_error": "In our tests its isomer shifts missed 27 measured ones by 0.12 mm/s on average, and its splittings were typically a quarter off, and too large for tin(II)."}, "notes": ["The parameters are for atoms at rest. Velocities are for the γ ray of 23.87 keV. The splitting has the sign of eQVzz, for the excited level's tabulated quadrupole moment Q of −132 mb (Stone, IAEA, INDC(NDS)-0833, 2021). A site's number counts its element's sites in the structure's order.", "The hyperfine field rests on the calculated magnetic order, leaves out its orbital and dipolar parts, and isn't given as a value. At Sb in Pd₂MnSb it was 15% too large (Phys. Rev. C 13, OSTI 7362589).", "The isomer shift is against CaSnO₃ or SnO₂, from the density at the nucleus by a straight line that is fitted to the measured shifts of 27 sites. How well it ranks similar crystals hasn't been tested.", "Spin–orbit coupling is left out, which can move the gradients at and beside Sn. In our tests it moved some heavy elements' by next to nothing, and Bi's in Bi₂Se₃ by over half.", "The gradients are those of the magnetic state, whose order, uneven filling of the orbitals or slight distortion can give a site a gradient or an asymmetry that the structure's symmetry forbids."], "caution": "The crystal's structure or ground state is in some doubt; see the notes after the results.", "structure": {"cell": {"a": 4.456, "b": 6.507, "c": 9.156}, "sites": [["Sr", "2a", 0, 0.1281, 0], ["La", "2b", 0.5, 0.3615, 0.3657], ["Sn", "2a", 0, 0.4033, 0.6433], ["Sn", "2b", 0.5, 0.122, 0.7191]], "relaxed_in": "r²SCAN", "starting_structure": "a calculated one from the Alexandria database"}, "values": {"sites": {"Sn1": {"isomer_shift_mm_per_s": 1.96, "quadrupole_splitting_mm_per_s": 1.32, "Vzz_1e21_V_per_m2": -15.9, "asymmetry": 0.05, "Vzz_axis": "at 89° to its shortest bond (to Sn)", "contact_hyperfine_field_T": null}, "Sn2": {"isomer_shift_mm_per_s": 1.98, "quadrupole_splitting_mm_per_s": 1.67, "Vzz_1e21_V_per_m2": -19.1, "asymmetry": 0.57, "Vzz_axis": "at 89° to its shortest bond (to Sn)", "contact_hyperfine_field_T": null}}, "mean_isomer_shift_mm_per_s": 1.97}, "ground_state": {"method": "r²SCAN", "program": "dft", "energy_above_hull_meV_per_atom": 43, "magnetic_order": "ferromagnetic"}, "notes_on_the_results": {"notes": ["At Sn1 the calculation gives a contact hyperfine field of −1.8 T, counted as positive along the crystal's net spin moment.", "At Sn2 the calculation gives a contact hyperfine field of −1.1 T, counted as positive along the crystal's net spin moment.", "By Löwdin's projections, Sn1's valence shell holds 1.36 s and 2.94 p electrons, of which the p orbital along the axis of Vzz holds 1.12 electrons, and the two across it 0.91 each on average; Sn2's valence shell holds 1.36 s and 2.96 p electrons, of which the p orbital along the axis of Vzz holds 1.19 electrons, and the two across it 0.89 each on average. These counts move charge from anions to cations, so they compare only between sites with like neighbours, and to about 0.03 electron. In our tests such counts followed large changes of a gradient, but not always those of about 10%. In a few test crystals an s electron was worth about +3.6 mm/s of shift, and a p electron −0.4.", "The remaining notes are on the crystal's structure and ground state.", "DFT often gives a metal weak moments that the real one lacks, so this one's may not be real."]}, "run_times": {"this_property": ["r²SCAN single point with electric field gradients, 2 runs (8 atoms, spin-polarised): 99 s (700 k-points) and 3.0 min (1,540 k-points) on 16 vCPUs (AMD EPYC).", "r²SCAN single point (8 atoms, 320 k-points, spin-polarised): 63 s on 16 vCPUs (AMD EPYC).", "Together these used 91 vCPU-minutes."]}}